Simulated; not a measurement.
{"formula": "GeAs2O4", "space_group": "P2_1/c", "property": "electric field gradients and quadrupole couplings", "method": {"name": "r²SCAN", "program": "dft", "known_error": "In our tests on 74 crystals, 83 quadrupole couplings of various elements lay typically 10% from the measured ones, and within 25% four times in five, though small ones can be far off."}, "notes": ["The gradients are for atoms at rest. Vzz is the tensor's principal value of largest size. A coupling is the size of eQVzz/h, for the isotope's tabulated quadrupole moment Q (Stone, IAEA, INDC(NDS)-0833, 2021). A site's number counts its element's sites in the structure's order.", "The remaining notes are on the crystal's structure and ground state.", "The gap in r²SCAN is typically 20 to 30% too narrow, by our tests."], "caution": "Some of these results are doubtful; see the notes after them.", "structure": {"cell": {"a": 6.948, "b": 11.802, "c": 5.835, "beta": 110.27}, "sites": [["Ge", "4e", 0.0034, 0.1766, 0.4376], ["As", "4e", 0.2713, 0.5867, 0.7144], ["As", "4e", 0.3775, 0.1403, -0.0005], ["O", "4e", 0.1661, 0.703, 0.5212], ["O", "4e", 0.1737, 0.2269, 0.8097], ["O", "4e", 0.2173, 0.0172, 0.972], ["O", "4e", 0.4613, 0.1056, 0.7471]], "relaxed_in": "r²SCAN", "starting_structure": "a guess, made by putting other elements into another crystal's structure, and relaxing or resizing it with learned potentials"}, "values": {"sites": {"Ge": {"Vzz_1e21_V_per_m2": -18.1, "asymmetry": 0.58, "isotope": "73Ge", "quadrupole_coupling_size_MHz": 85.8, "highest_NQR_line_MHz": 13.9}, "As1": {"Vzz_1e21_V_per_m2": -27.4, "asymmetry": 0.3, "Vzz_axis": "at 55° to its shortest bond (to O)", "isotope": "75As", "quadrupole_coupling_size_MHz": 206, "highest_NQR_line_MHz": 105}, "As2": {"Vzz_1e21_V_per_m2": -26.8, "asymmetry": 0.05, "Vzz_axis": "at 55° to its shortest bond (to O)", "isotope": "75As", "quadrupole_coupling_size_MHz": 202, "highest_NQR_line_MHz": 101}, "O1": {"Vzz_1e21_V_per_m2": 10.5, "asymmetry": 0.53, "isotope": "17O", "quadrupole_coupling_size_MHz": 6.49, "highest_NQR_line_MHz": 1.86}, "O2": {"Vzz_1e21_V_per_m2": -9.34, "asymmetry": 0.9, "isotope": "17O", "quadrupole_coupling_size_MHz": 5.78, "highest_NQR_line_MHz": 1.55}, "O3": {"Vzz_1e21_V_per_m2": 11.3, "asymmetry": 0.68, "isotope": "17O", "quadrupole_coupling_size_MHz": 7.02, "highest_NQR_line_MHz": 1.96}, "O4": {"Vzz_1e21_V_per_m2": 11.5, "asymmetry": 0.59, "isotope": "17O", "quadrupole_coupling_size_MHz": 7.12, "highest_NQR_line_MHz": 2.02}}}, "ground_state": {"method": "r²SCAN", "program": "dft", "energy_above_hull_meV_per_atom": 147, "magnetic_order": "none"}, "notes_on_the_results": {"notes": ["By Löwdin's projections, As1's p orbital along the axis of Vzz holds 0.99 electrons, and the two across it 0.57 each on average; As2's p orbital along the axis of Vzz holds 0.98 electrons, and the two across it 0.58 each on average. These counts move charge from anions to cations, so they compare only between sites with like neighbours, and to about 0.03 electron. In our tests such counts followed large changes of a gradient, but not always those of about 10%.", "Where the asymmetry is near 1, Vzz's sign and axis say little."]}, "run_times": {"this_property": ["r²SCAN single point with electric field gradients (28 atoms, 80 k-points): 17 s on 16 vCPUs (Intel Xeon).", "r²SCAN single point (28 atoms, 80 k-points): 29 s on 16 vCPUs (AMD EPYC).", "Together these used 12 vCPU-minutes."]}}